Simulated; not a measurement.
{"formula": "Ca2YHfP4", "space_group": "P2/m", "property": "orbital make-up of the electronic states", "method": {"name": "r²SCAN, with Löwdin's projections of the states", "program": "our DFT code", "known_error": "In our tests on 61 crystals, our DFT code and VASP agreed within 0.05 eV on a centre and 1 point on a share nine times in ten, but another choice of orbitals often changes a share by 10 to 60% of itself, and typically moves a centre by 0.1 eV, or by 0.3 for an early metal's d and 0.7 for a metal's p."}, "notes": ["Our DFT code projects the states on free atoms' orbitals, made orthogonal by Löwdin's method, and our own script averages over energy, so counts and shares are approximate.", "A shell's centre is the mean energy of the middle 80% of its filled states, over all its element's atoms, and its marks are the means around their 10% and 90% points. Its count includes its share of the bonds, so a formally empty shell has one too.", "Energies are from the Fermi level, and states are counted down to −17 eV. A shell may have gaps between its marks, so its centre is a mean and needn't be a level. Weight in a distant band can pull a mark far out, and the centre too.", "Densities of states are of both spins, and are converged to about 5%, except beside narrow peaks and in dips. Those at the Fermi level are averaged over about 0.1 eV, so beside a steep edge they take in its tail.", "The rest of the states lies in shells that aren't named, such as most elements' outer s, or in no orbital, as between the atoms. Most metals' empty p shells aren't projected on, so their neighbours' counts and shares take in part of that weight.", "The empty d shell of Ca is projected on for the shares, and not for the counts.", "The d shells of Ca and Y are wide enough to take in part of the neighbours' states, so their weight in the filled states and at the Fermi level can be too high.", "These states are calculated without spin–orbit coupling, which would split Hf 5d."], "structure": {"cell": {"a": 6.844, "b": 3.934, "c": 7.019, "beta": 108.75}, "sites": [["Ca", "1a", 0, 0, 0], ["Ca", "1e", 0.5, 0.5, 0], ["Y", "1f", 0, 0.5, 0.5], ["Hf", "1g", 0.5, 0, 0.5], ["P", "2m", 0.2582, 0, 0.7304], ["P", "2n", 0.2715, 0.5, 0.2761]], "relaxed_in": "r²SCAN", "starting_structure": "a calculated one from the Alexandria database"}, "values": {"filled_shells": {"Y 4d": {"electrons_per_atom": 2.0, "centre_eV": null, "lower_mark_eV": null, "upper_mark_eV": -0.7}, "Hf 5d": {"electrons_per_atom": 2.7, "centre_eV": null, "lower_mark_eV": null, "upper_mark_eV": -1.1}, "P 3p": {"electrons_per_atom": 4.2, "centre_eV": -1.65, "lower_mark_eV": -3.1, "upper_mark_eV": -0.4}}, "states_at_the_fermi_level_per_eV_per_atom": 0.33, "mean_states_per_eV_per_atom_in_ranges_from_the_fermi_level": {"−1.5 to 0 eV": 0.86, "−0.3 to 0 eV": 0.49, "0 to 0.3 eV": 0.26, "0 to 1.5 eV": 0.12}, "shares_at_the_fermi_level_percent": {"P 3p": 76, "Ca 3d": 11, "Y 4d": 5, "Hf 5d": 5, "the rest": 3}, "states_at_the_fermi_level_per_eV_per_atom_of_its_element": {"Ca 3d": 0.15, "Y 4d": 0.14, "Hf 5d": 0.12, "P 3p": 0.51}}, "ground_state": {"method": "r²SCAN", "program": "our DFT code", "energy_above_hull_meV_per_atom": 85, "magnetic_order": "none"}, "notes_on_the_results": {"notes": ["Part of Y 4d lies far down, among the s bands, which pull its lower mark down to −9.1 eV, and can pull its centre too, which comes out at −2.54 eV, so neither is given as a value.", "Part of Hf 5d lies far down, among the s bands, which pull its lower mark down to −8.4 eV, and can pull its centre too, which comes out at −2.62 eV, so neither is given as a value.", "Within 1.5 eV of the Fermi level the density of states, per eV and atom and averaged over about 0.1 eV, is highest (1.18) at −1.35 eV. It stays above half of that from −2.18 to −0.23 eV, which reaches beyond those 1.5 eV. Within 1.5 eV of the Fermi level it is lowest (0.027) at +0.85 eV."]}, "run_times": {"this_property": ["Our DFT code, r²SCAN single point with density of states, 2 runs (8 atoms, 324 k-points, 1,700-point k-mesh for the density of states): 19 to 28 s each on 16 vCPUs (AMD EPYC).", "Of these, the runs added for the analysis of the shells (methods run: r²SCAN) used 7.5 vCPU-minutes.", "Of these, the runs added for the analysis of the Fermi level (methods run: r²SCAN) used 5.1 vCPU-minutes.", "A calculation may also rest on runs that weren't added for it."]}}